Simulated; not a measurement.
{"formula": "Pu3SeBr7", "space_group": "P3m1", "property": "magnetic ground state among collinear orders", "method": {"name": "r²SCAN+rVV10", "program": "dft", "known_error": "On compounds of Ce, Yb and the actinides in our tests, it told rightly whether a magnet has a net moment or is an antiferromagnet in 29 of 41, and gave moments to 30 of 43 that have no magnetic order."}, "notes": ["The moments are spins alone, and a site's is that within a sphere whose radius is about 0.4 of its atom's shortest bond.", "A label such as Br1 counts that element's sites, in the structure's order.", "The values with spin–orbit coupling rest on a further run, with no atom moved and the spins started along c. All the others leave it out. A small change in an actinide's spin doesn't show that the coupling matters little.", "A partly filled 5f shell has several states in r²SCAN, and a calculation can end in one that is up to 0.1 eV per atom above the lowest, with another gap and another ranking of the magnetic orders.", "The moments on plutonium are the spins alone, without the orbital moment, which opposes the spin and is usually as large or larger. The real moments on plutonium, and their order, may be quite different, or they may vanish. With five 5f electrons plutonium's real moment is about 1 μB at most, and with six it is zero, so a larger spin here doesn't mean a larger real moment.", "r²SCAN puts the filled 5f levels of plutonium too high and the empty ones too low, so the real gap may be much wider than r²SCAN's, as it was by 1.5 to 2 eV in our tests of three dioxides.", "With spin–orbit coupling a gap in r²SCAN+rVV10 is usually too narrow, so it needn't be nearer the real one than the gap without."], "caution": "Some of these results are doubtful; see the notes after them.", "structure": {"cell": {"a": 8.504, "c": 6.249}, "sites": [["Pu", "3d", 0.1621, 0.8379, 0], ["Se", "1a", 0, 0, 0.2402], ["Br", "1b", "1/3", "2/3", 0.7383], ["Br", "3d", 0.4933, 0.5067, 0.2445], ["Br", "3d", 0.8378, 0.1622, 0.7442]], "relaxed_in": "r²SCAN+rVV10", "starting_structure": "a calculated one from the Alexandria database"}, "values": {"magnetic_order": "ferromagnetic", "kind_of_order_is_decided_in_this_method": false, "net_moment_μB_per_formula_unit": 15.0, "magnetisation_T": 0.45, "site_moments_μB": {"Pu": 4.79, "Se": -0.1, "Br1": -0.03, "Br2": -0.04, "Br3": -0.04}, "with_spin_orbit": {"sizes_of_spin_moments_μB": {"Pu": 4.62}, "net_spin_moment_μB_per_formula_unit": 14.57}, "without_it_on_the_same_k_points": {"sizes_of_spin_moments_μB": {"Pu": 4.79}, "net_spin_moment_μB_per_formula_unit": 15.0}, "list_of_orders": [{"order": "spins opposed in none of the Pu–Pu pairs at 4.13 Å, none at 4.37 Å and all at 6.25 Å", "energy_meV_per_magnetic_atom": -0.1}, {"order": "parallel spins", "energy_meV_per_magnetic_atom": 0}, {"order": "spins opposed in 2/3 of the Pu–Pu pairs at 4.13 Å, none at 4.37 Å and all at 6.25 Å", "energy_meV_per_magnetic_atom": 5.1}, {"order": "spins opposed in none of the Pu–Pu pairs at 4.13 Å, 2/3 at 4.37 Å and all at 6.25 Å", "energy_meV_per_magnetic_atom": 6.6}]}, "ground_state": {"method": "r²SCAN+rVV10", "program": "dft", "energy_above_hull_meV_per_atom": 75}, "notes_on_the_results": {"notes": ["By their coarse meshes of k-points, the list's energies can be several meV off.", "The magnetic order is undecided, since the lowest states are too close to rank with confidence. One of them has opposed spins and no net moment, and the values are for another.", "This is the lowest state found from 13 collinear starts. The list's distances and energies, per Pu, are from rougher runs with fewer k-points, on the structure relaxed from parallel spins. With the full k-points, and relaxed only where that promised a gain, the best other state lies within 0.1 meV per Pu of it. In the rougher runs, an opposed order at −0.1 meV per Pu has a gap in r²SCAN+rVV10 that is 0.05 eV wider than parallel spins'. The list leaves out further states, from +6.6 up."]}}